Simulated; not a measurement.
{"formula": "Na2Cr2SnS6", "space_group": "C2/m", "property": "relaxed structure and formation energy", "method": {"name": "r²SCAN", "program": "dft", "known_error": "On compounds other than oxides and halides in our tests, it missed measured formation enthalpies by 0.06 eV per atom and volumes by 1.6% on average. Its competing phases and elements may have used any of our builds. Put on one zero, their energies agreed within 0.13 meV per atom in nine of ten, but about one magnetic run in fifty ended in another state."}, "notes": ["A learned potential took the relaxation's first steps, and DFT finished it. No distortion of lower symmetry was looked for, except any that an order of spins or orbitals brings, so the crystal may be unstable against one.", "The values with spin–orbit coupling rest on a further run, with no atom moved and the spins started along c. All the others leave it out.", "The hull is built from a list of measured and predicted phases of these elements, in the same method. Most of those were relaxed by a learned potential and then loosely by DFT, which in a few left the potential's cell as it was.", "In our tests the cohesive energies of 22 transition metals missed by 0.4 eV per atom on average, and a compound carries its elements' errors in proportion.", "A label such as S1 counts that element's sites, in the structure's order.", "Our list of phases has no other structure of this formula, so none was compared.", "Its gap is called direct or indirect in the zone of the magnetic cell, which is twice as large as the crystal's primitive cell and folds its bands.", "r²SCAN can choose the wrong magnetic order, or give one to a crystal that really has none."], "caution": "Some of these results are doubtful; see the notes after them.", "structure": {"cell": {"a": 6.196, "b": 10.813, "c": 6.983, "beta": 106.71}, "sites": [["Na", "4g", 0, 0.1638, 0], ["Cr", "4h", 0, 0.3328, 0.5], ["Sn", "2c", 0, 0, 0.5], ["S", "4i", 0.2791, 0, 0.296], ["S", "8j", 0.2386, 0.1753, 0.7014]], "relaxed_in": "r²SCAN", "before_relaxation": {"source": "a calculated one from the Alexandria database", "space_group": "C2/m", "cell": {"a": 6.209, "b": 10.905, "c": 7.038, "beta": 106.76}, "sites": [["Na", "4g", 0, 0.1631, 0], ["Cr", "4h", 0, 0.3324, 0.5], ["Sn", "2c", 0, 0, 0.5], ["S", "4i", 0.2836, 0, 0.299], ["S", "8j", 0.2393, 0.1767, 0.6995]]}}, "values": {"formation_energy_eV_per_atom": -1.078, "energy_above_hull_meV_per_atom": 0, "cohesive_energy_eV_per_atom": 3.82, "band_gap_eV": 2.03, "gap_is_direct": false, "least_direct_gap_eV": 2.1, "density_g_per_cm3": 3.42, "volume_Å3_per_atom": 20.37, "magnetic_order": "antiferromagnetic", "kind_of_order_is_decided_in_this_method": true, "net_moment_μB_per_formula_unit": 0.0, "formation_energy_with_spin_orbit_eV_per_atom": -1.076, "band_gap_with_spin_orbit_eV": 2.0, "dimensions_of_bonding": 3, "is_polar": false, "nearest_neighbours_Å": {"Cr–S": 2.42, "Sn–S": 2.54, "Na–S": 2.84}, "neighbours": {"Na": "6 S (2 at 2.84, 2 at 2.88 and 2 at 2.89 Å) [NaS₆ octahedron, angles 75 to 104°]", "Cr": "6 S (2 at 2.42, 2 at 2.43 and 2 at 2.46 Å) [CrS₆ octahedron, angles 85 to 92°]", "Sn": "6 S (2 at 2.54 and 4 at 2.56 Å) [SnS₆ octahedron, angles 85 to 95°]", "S1": "2 Cr at 2.46 Å, 1 Sn at 2.54 Å and 2 Na at 2.89 Å", "S2": "2 Cr at 2.42 and 2.43 Å, 1 Sn at 2.56 Å and 2 Na at 2.84 and 2.88 Å"}, "shortest_distances_of_other_pairs_Å": {"Na–Na": 3.54, "Cr–Cr": 3.58, "Cr–Sn": 3.59, "Na–Sn": 3.91, "Na–Cr": 3.94}, "lowest_mixture_of_other_formulas": [{"formula": "NaCrSnS4", "space_group": "P2/m", "share_of_atoms": 0.636, "formation_energy_eV_per_atom": -0.96, "structure_is_from": "our own calculations"}, {"formula": "NaCrS2", "space_group": "R-3m", "share_of_atoms": 0.364, "formation_energy_eV_per_atom": -1.269, "structure_is_from": "the Materials Project"}], "energy_above_that_mixture_meV_per_atom": -5}, "notes_on_the_results": {"notes": ["Through its 6 S, Na shares edges with 3 Na, 4 Cr and 2 Sn, and corners with 4 Cr and 2 Sn. Through its 6 S, Cr shares edges with 4 Na, 3 Cr and 3 Sn, and corners with 4 Na. Through its 6 S, Sn shares edges with 4 Na and 6 Cr, and corners with 4 Na.", "The formation energy is relative to bcc Na, antiferromagnetic bcc Cr, grey Sn and orthorhombic S₈.", "The relaxed crystal is itself among the listed phases, one from Alexandria.", "Without a U, the gap in r²SCAN of a compound with moments on an open d shell can be several times too narrow."]}, "run_times": {"relaxation_and_ground_state": ["The learned potential PET-OMat, first guess at the structure, which DFT may not use (11 atoms): 10 s on 4 vCPUs (AMD EPYC).", "r²SCAN single point, 14 runs: from 4 s (11 atoms, 30 k-points, light settings) to 19 s (22 atoms, 20 k-points, spin-polarised, light settings) on 4 vCPUs, summing to 2.4 min.", "r²SCAN single point, 6 runs (spin-polarised): from 5 s (22 atoms, 18 k-points, light settings) to 14 s (22 atoms, 90 k-points) on 16 vCPUs (AMD EPYC), summing to 49 s.", "r²SCAN relaxation, 2 runs (spin-polarised, 5 steps): 9 s (11 atoms, 45 k-points) and 14 s (22 atoms, 24 k-points) on 16 vCPUs (AMD EPYC).", "r²SCAN single point with band energies, 3 runs (22 atoms, spin-polarised): from 8 s (12 k-points, bands at 15 k-points) to 34 s (90 k-points, bands at 81 k-points) on 16 vCPUs (AMD EPYC), summing to 59 s.", "r²SCAN+SOC single point with band energies (22 atoms, 12 k-points, bands at 15 k-points): 48 s on 16 vCPUs (AMD EPYC).", "Together these used 58 vCPU-minutes."]}}